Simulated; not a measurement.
{"formula": "C36H42O2", "space_group": "P-1", "property": "band gap", "method": {"name": "HSE06, without phonons or spin–orbit coupling, but for the values that name the coupling", "program": "dft", "known_error": ""}, "notes": ["Coordinates of k are in the reciprocal axes of the conventional cell."], "values": {"band_gap_eV": 2.62, "gap_type": "indirect", "valence_top_at": "zone-boundary point k = (0.5, 0, 0)", "conduction_bottom_at": "zone-boundary point k = (0, 0.5, 0)", "least_direct_gap_eV": 2.66, "least_direct_gap_at": "zone-boundary point k = (0.5, 0.5, 0)", "band_gap_with_spin_orbit_eV": 2.62}, "structure": {"cell": {"a": 7.365, "b": 9.152, "c": 9.672, "alpha": 87.66, "beta": 76.86, "gamma": 88.59}, "sites": [["C", "2i", 0.0029, 0.3371, 0.1195], ["C", "2i", 0.0321, 0.1038, 0.2404], ["C", "2i", 0.0334, 0.4264, 0.9945], ["C", "2i", 0.0577, 0.8353, 0.6342], ["C", "2i", 0.0662, 0.1893, 0.1129], ["C", "2i", 0.0901, 0.6042, 0.7501], ["C", "2i", 0.1208, 0.688, 0.6246], ["C", "2i", 0.1245, 0.3732, 0.8657], ["C", "2i", 0.1599, 0.1384, 0.9783], ["C", "2i", 0.1891, 0.2274, 0.8572], ["C", "2i", 0.2189, 0.6239, 0.4858], ["C", "2i", 0.2234, 0.7235, 0.355], ["C", "2i", 0.3252, 0.6553, 0.2174], ["C", "2i", 0.3437, 0.7601, 0.0887], ["C", "2i", 0.3931, 0.1808, 0.4454], ["C", "2i", 0.4223, 0.2787, 0.3119], ["C", "2i", 0.4471, 0.6923, 0.9516], ["C", "2i", 0.4737, 0.7956, 0.8216], ["H", "2i", 0.0781, -0.0097, 0.2387], ["H", "2i", 0.0811, 0.9029, 0.5375], ["H", "2i", 0.0801, 0.7529, 0.3482], ["H", "2i", 0.1541, 0.52, 0.4734], ["H", "2i", 0.2099, 0.0261, 0.9711], ["H", "2i", 0.2045, 0.7968, 0.0781], ["H", "2i", 0.2618, 0.1859, 0.7559], ["H", "2i", 0.2532, 0.5566, 0.1999], ["H", "2i", 0.2921, 0.8261, 0.3655], ["H", "2i", 0.2868, 0.3187, 0.2961], ["H", "2i", 0.3167, 0.2395, 0.5374], ["H", "2i", 0.3125, 0.0847, 0.435], ["H", "2i", 0.3625, 0.5934, 0.4912], ["H", "2i", 0.3378, 0.8365, 0.8066], ["H", "2i", 0.3724, 0.5954, 0.9329], ["H", "2i", 0.4172, 0.8582, 0.1065], ["H", "2i", 0.416, 0.3481, 0.0358], ["H", "2i", 0.4647, 0.6183, 0.2274], ["H", "2i", 0.4485, 0.1083, 0.1614], ["H", "2i", 0.474, 0.858, 0.5335], ["H", "2i", 0.4991, 0.376, 0.326], ["O", "2i", 0.1542, 0.4605, 0.7433]], "relaxed_in": "r²SCAN+rVV10", "starting_structure": "a measured one from the Crystallography Open Database"}, "ground_state": {"method": "r²SCAN+rVV10", "program": "dft", "energy_above_hull_meV_per_atom": 99, "band_gap_eV": 2.02, "magnetic_order": "none"}, "notes_on_the_results": {"notes": ["Spin–orbit coupling doesn't change the gap in r²SCAN on this structure, and so is taken not to change HSE06's.", "The remaining notes are on the crystal's structure and ground state.", "Its volume ends 5% smaller than in the measured structure from which it began. The calculation leaves out thermal and zero-point expansion."]}, "run_times": {"this_property": ["HSE06 single point with band energies (80 atoms, 20 k-points, bands at 6 k-points): 57 s on 32 vCPUs (Intel Xeon).", "r²SCAN single point, 2 runs (80 atoms): 15 s (20 k-points) and 33 s (60 k-points) on 16 vCPUs (Intel Xeon).", "r²SCAN single point with band energies, 2 runs (80 atoms, 20 k-points): 23 s (bands at 81 k-points) and 28 s (bands at 37 k-points) on 16 vCPUs.", "r²SCAN+SOC single point with band energies (80 atoms, 20 k-points, with a search for the band edges over many further k-points): 31 s on 16 vCPUs (AMD EPYC).", "Together these used 65 vCPU-minutes.", "Of these, the runs added for a study of the band edges with spin–orbit coupling (methods run: r²SCAN, r²SCAN+SOC) used 35 vCPU-minutes.", "A calculation may also rest on runs that weren't added for it."]}}